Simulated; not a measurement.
{"formula": "GaS", "space_group": "C2/m", "property": "band gap under pressure", "method": {"name": "r²SCAN+rVV10, from cells of slightly less and more volume with the shape and atoms relaxed, at 0 K", "program": "dft", "known_error": "In our tests of r²SCAN on nine mostly stiff crystals without moments, the gap's dE/d ln V was on average 1.0 eV from the measured one and its dE/dP 7 meV per GPa, though a soft crystal's error per GPa can be many times that."}, "notes": ["Its molecules, chains or layers are only weakly bound to one another, so the modulus, and any slope per GPa, is rough.", "The remaining notes are on the crystal's structure and ground state.", "The gap in r²SCAN+rVV10 is typically 20 to 30% too narrow, by our tests."], "structure": {"cell": {"a": 16.001, "b": 3.58, "c": 9.395, "beta": 103.98}, "sites": [["Ga", "4i", 0.0686, 0, 0.0905], ["Ga", "4i", 0.2503, 0, 0.7007], ["Ga", "4i", 0.3631, 0, 0.5715], ["S", "4i", 0.0473, 0, 0.3321], ["S", "4i", 0.3448, 0, 0.3185], ["S", "4i", 0.3417, 0, 0.936]], "relaxed_in": "r²SCAN+rVV10", "starting_structure": "a calculated one from the Alexandria database"}, "values": {"gap_slope_with_pressure_meV_per_GPa": -100, "gap_slope_with_log_volume_eV": 2.3, "least_direct_gap_slope_with_log_volume_eV": 2.03, "hydrostatic_bulk_modulus_GPa": 22.9}, "measured": ["Measured on GaS (P63/mmc): bulk modulus 37 GPa."], "ground_state": {"method": "r²SCAN+rVV10", "program": "dft", "energy_above_hull_meV_per_atom": 36, "band_gap_eV": 2.21, "magnetic_order": "none"}, "notes_on_the_results": {"notes": ["With 2% less and more volume (steps of 0.02 in ln V), and the shape and atoms relaxed, the pressure changes by +0.51 and −0.40 GPa, which is a bulk modulus of 22.9 GPa. Each 1% of volume changes a by 0.62%, b by 0.10% and c by 0.47%, and the angles too.", "The r²SCAN+rVV10 gap changes by −47 meV when squeezed and by +45 meV when stretched, so dE/d ln V is 2.30 eV and dE/dP is −100.3 meV per GPa.", "The least direct gap changes by −40 meV when squeezed and by +41 meV when stretched, so its dE/d ln V is 2.03 eV and its dE/dP is −88.7 meV per GPa.", "The remaining notes are on the crystal's structure and ground state.", "The crystal lies 36 meV per atom above another structure of this formula, a measured one (COD 9008966) in space group P6_3/mmc."]}, "run_times": {"this_property": ["r²SCAN+rVV10 relaxation in a fixed cell, 9 runs (12 atoms, 180 k-points): from 9 s (1 step) to 20 s (5 steps) on 16 vCPUs (AMD EPYC), summing to 2.2 min.", "r²SCAN+rVV10 single point with band energies, 3 runs (12 atoms, 60 k-points): from 7 s (bands at 52 k-points) to 8 s (bands at 62 k-points) on 16 vCPUs (AMD EPYC), summing to 22 s.", "Together these used 42 vCPU-minutes."]}}